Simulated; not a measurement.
{"property": "XPS core-level shifts at a defect", "host": "4H-SiC", "formula": "SiC", "space_group": "P6_3mc", "defect": "Be on a site of C", "symbol": "Be_C(+4)", "charge": 4, "series": ["Core-level shifts of Be in 4H-SiC", "Core-level shifts of the host's atoms around a guest on a site of C in 4H-SiC"], "method": "Every value is calculated by DFT, and not measured, in the plane-wave PAW program VASP 6.6.1. The cell has 160 sites, on a lattice from r²SCAN in our DFT code, with one mean-value k-point, a cutoff of 410 eV and the PAW files Be_GW, C and Si_GW. The start is the lowest state of this charge in an earlier search of many sites, shapes and spins, in r²SCAN and HSE06. Its relaxation is in the meta-GGA r²SCAN, as a closed shell. That state's bonds, charges and core levels are used to choose at most three atoms, within 5.5 Å of the defect. On that structure, r²SCAN, the screened hybrid HSE06 and the GGA PBEsol give each one's binding energy as the difference of two total energies (ΔSCF), without and with a whole core hole. Its electron leaves the cell, the valence electrons relax, and the atoms and the other core electrons are held. The hole has no spin, and there is no spin–orbit coupling. Such an energy holds a constant of the PAW file, so only its shift is given, from a reference in the same supercell. Our own code aligns each cell with the perfect one by its far atoms' core levels, and takes out the potential of a charged defect's images, as Kumagai and Oba's point charges (Phys. Rev. B 89, 195205) in the crystal's calculated static permittivity. Bader charges are from critic2, with the smooth valence density summed in the whole density's basins, so they can differ from all-electron ones. The warm-ups start from neutral atoms' density, which in a charged cell draws a harmless warning from VASP's mixer (BRMIX).", "definitions": "A positive shift is to a higher binding energy. It's that between two peaks of one sample, with one Fermi level, in the limit of few defects. A defect that moves the Fermi level also moves all the peaks together, which isn't counted. A charged defect's own potential is counted, with no screening by free carriers or by a nearby defect of the other sign. The initial-state part is from the Kohn–Sham core level in the ground state, and the screening part is the rest, which is negative where the electrons screen the hole better than at the reference. The final state is the one that an SCF with a closed shell reached, and there are no satellites, widths or intensities. Few atoms lie beside a dilute defect, so a shift doesn't show that its peak could be seen. A small v is a vacancy.", "lab_check": "This method missed its lab check, whose mark was a mean miss of 25%. On 36 shifts of a host's atom with one or two known bonds changed, r²SCAN's mean miss was 0.63 eV, or 56% of the measured shifts' mean size (59% in HSE06 and 52% in PBEsol). Of the 34 that were measured at 0.3 eV or more, it gave 33 the right sign and 1 almost no shift, but it gave the smaller shift of Si–H in silicon the wrong sign. All are lines of O, C, Si, Ge or As, so no metal's line was checked, and none was measured at a lone defect in a bulk crystal. They are of the same bond at a surface, at an interface or in a film, where its strain, screening and charge differ. Our shift was too large in 13 of the 14 where our defect was charged (mostly O–H), and too small in 15 of the 22 where it was neutral. On 6 shifts between two forms of a guest, mostly in heavily doped or implanted samples, r²SCAN's mean miss was 2.55 eV (89%), with every sign right. Most of that miss is from two shifts in SiO₂ between forms of opposite charge, which it made about 2.5 times too large.", "known_error": "In our tests in r²SCAN, a cell about twice as large moved 35 shifts at 16 charged defects by a mean 0.02 eV (1.5% of their mean size) and at most 0.08, and 12 shifts at 6 neutral ones by a mean 0.04 eV (6%) and at most 0.15, at a deep defect in silicon. A cutoff of 600 eV with harder PAW files for the light elements moved 20 shifts by a mean 0.01 eV (0.7%). Like atoms' core levels in the perfect cells differ by up to 0.04 eV, and mostly by under 0.01, so a shift of under 0.1 eV means little. Searching 47 defects again, with three times the random moves, found a state that was over 0.1 eV lower at 5 of their 154 stable charges (3%), all in oxides.", "notes": ["For Be 1s, r²SCAN's initial-state shifts are rough, and so are its screening parts. The whole shifts aren't affected.", "In our tests on a few gas molecules, the frozen core of this PAW file for Si made Si 2p shifts about 10% larger than all-electron ΔSCF's in PySCF with bonds to F or Cl, and about 20% with bonds to O."], "lines": [{"line": "Be 1s", "atom": "Be1", "which": "the defect's own Be", "neighbours_in_r²SCAN": "3 C at 1.83 Å and 6 Si at 2.31 to 2.39 Å", "Bader_charge_in_r²SCAN_e": 1.49, "against": "the line of Be_Si(-2) in the same crystal", "shift_eV": {"r²SCAN": 4.94, "HSE06": 5.06, "PBEsol": 4.75}, "agreement_between_methods": "The three methods agree on the sign. They span 0.31 eV, or 6% of their mean size.", "alignment_and_images_included_in_r²SCAN_eV": 2.05, "reference_sites_in_r²SCAN": [{"neighbours": "4 C at 1.90 to 1.91 Å", "Bader_charge_e": 1.64}]}, {"line": "Si 2p", "atom": "Si5", "which": "the Si whose bonds the defect changes most, or one of several such, which is on or near a site of its own, 2.1 Å from the nearest part of the defect", "neighbours_in_r²SCAN": "3 C at 1.82 to 1.89 Å and 1 Be at 2.32 Å", "Bader_charge_in_r²SCAN_e": 2.24, "against": "the line of Si on the same kind of site in the perfect crystal", "shift_eV": {"r²SCAN": 1.85, "HSE06": 1.97, "PBEsol": 1.82}, "shift_from_the_mean_line_of_all_its_sites_eV": {"r²SCAN": 1.87, "HSE06": 1.99, "PBEsol": 1.84}, "agreement_between_methods": "The three methods agree on the sign. They span 0.15 eV, or 8% of their mean size.", "parts_in_r²SCAN_eV": {"initial_state": 2.24, "screening": -0.39}, "alignment_and_images_included_in_r²SCAN_eV": 1.29, "reference_sites_in_r²SCAN": [{"share": 0.5, "neighbours": "4 C at 1.88 to 1.89 Å", "Bader_charge_e": 2.74, "shift_from_the_mean_eV": -0.02}, {"is_this_atom's": true, "share": 0.5, "neighbours": "4 C at 1.89 to 1.90 Å", "Bader_charge_e": 2.73, "shift_from_the_mean_eV": 0.02}]}, {"line": "C 1s", "atom": "C4", "which": "the C whose bonds the defect changes most, or one of several such, which is on or near a site of its own, 1.8 Å from the nearest part of the defect", "neighbours_in_r²SCAN": "1 Be at 1.83 Å and 4 Si at 1.86 to 2.00 Å", "Bader_charge_in_r²SCAN_e": -2.92, "against": "the line of C on the same kind of site in the perfect crystal", "shift_eV": {"r²SCAN": 2.43, "HSE06": 2.46, "PBEsol": 2.35}, "shift_from_the_mean_line_of_all_its_sites_eV": {"r²SCAN": 2.4, "HSE06": 2.44, "PBEsol": 2.33}, "agreement_between_methods": "The three methods agree on the sign. They span 0.11 eV, or 5% of their mean size.", "parts_in_r²SCAN_eV": {"initial_state": 2.6, "screening": -0.17}, "alignment_and_images_included_in_r²SCAN_eV": 1.27, "reference_sites_in_r²SCAN": [{"is_this_atom's": true, "share": 0.5, "neighbours": "4 Si at 1.88 to 1.90 Å", "Bader_charge_e": -2.73, "shift_from_the_mean_eV": -0.03}, {"share": 0.5, "neighbours": "4 Si at 1.89 Å", "Bader_charge_e": -2.73, "shift_from_the_mean_eV": 0.03}]}], "structure_in_r²SCAN": {"shape": "One Be lies between the sites, with 3 C at 1.83 Å and 6 Si at 2.31 to 2.39 Å. A 4-fold site of C is empty, 1.87 Å from the Be. The empty site of C is of kind 2 of 2, which has 4 Si at 1.89 Å in the perfect crystal.", "largest_force_eV_per_Å": 0.02, "triplet_above_the_closed_shell_at_this_structure_and_k_point_eV": 1.93, "nearest_and_most_shifted_atoms": {"columns": "atom, x, y and z (Å from the defect's middle), Bader charge (e), and initial-state shift (eV; Be 1s, C 1s and Si 2p) from its own site in the perfect crystal, or for one of the defect's own atoms from its reference", "rows": ["C2 -1.485 -1.764 0.282 -2.92 +2.57", "C3 1.485 -1.767 0.281 -2.91 +2.61", "C4 0.001 -0.909 -2.139 -2.92 +2.60", "Si5 1.699 -0.044 1.032 +2.24 +2.24", "Si6 -1.702 -0.048 1.034 +2.26 +2.23", "Si7 0.000 2.905 1.029 +2.42 +2.07", "Si8 0.001 0.935 -1.859 +2.43 +2.37", "Si9 -0.003 -2.777 1.014 +2.73 +1.86", "Si10 1.629 -1.838 -1.658 +2.75 +1.87", "Si11 -1.629 -1.839 -1.657 +2.75 +1.87", "C12 1.547 3.540 0.301 -2.70 +1.69", "C13 -3.077 0.897 0.301 -2.69 +1.74", "C14 -1.549 3.543 0.301 -2.69 +1.73", "C15 3.079 0.900 0.300 -2.69 +1.73", "C16 -1.560 1.781 -2.200 -2.71 +1.75"]}, "references": {"Be_Si(-2)": "One Be lies on a 4-fold site of Si, with 4 C at 1.90 to 1.91 Å. The site of Si that holds Be is of kind 2 of 2, which has 4 C at 1.89 to 1.90 Å in the perfect crystal."}, "primitive_cell_Å": ["3.0779 0.0000 0.0000", "-1.5390 2.6655 0.0000", "0.0000 0.0000 10.0772"], "supercell_matrix": [[0, 4, 0], [2, -1, -1], [-5, -2, 0]], "nearest_image_Å": 12.3}, "run_times": ["r²SCAN relaxation in VASP, with core levels and a triplet's single point, 2 runs (160 atoms): 432 to 433 s each on 16 vCPUs (AMD EPYC).", "r²SCAN relaxation of the perfect cell in VASP, with core levels and Bader charges (160 atoms): 369 s on 16 vCPUs (AMD EPYC).", "r²SCAN single point in VASP, and its Bader charges in critic2, 3 runs (160 atoms): 214 to 255 s each on 16 vCPUs (AMD EPYC, Intel Xeon).", "r²SCAN single points without a core hole and with each, in VASP, from a semilocal warm-up, 4 runs (160 atoms): 379 to 752 s each on 16 vCPUs (AMD EPYC, Intel Xeon).", "HSE06 single point without a core hole, in VASP, from a semilocal warm-up, 3 runs (160 atoms): 555 to 761 s each on 16 vCPUs (AMD EPYC).", "HSE06 single point with a core hole, in VASP, from a semilocal warm-up, 8 runs (160 atoms): 361 to 755 s each on 16 vCPUs (AMD EPYC).", "PBEsol single points without a core hole and with each, in VASP, from a semilocal warm-up, 4 runs (160 atoms): 191 to 622 s each on 16 vCPUs (AMD EPYC, Intel Xeon).", "PBEsol single point without a core hole, in VASP, from a semilocal warm-up (160 atoms): 72 s on 16 vCPUs (AMD EPYC)."]}